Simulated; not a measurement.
{"formula": "SrCo2Sn8", "space_group": "Cccm", "property": "surface energy and work function", "of": {"face": "(1 1 0)", "terminations": ["Sr, with 2 Sn at 0.40 Å beneath it as cut", "4 Sn, with Sr at 0.95 Å beneath it as cut"]}, "method": {"name": "r²SCAN on a slab", "program": "dft", "known_error": "In our r²SCAN tests, work functions were 0.2 eV too low on average and up to 0.7 (37 faces of 16 crystals), and five elements' mean surface energies within 21% of measurement; compounds' are untested."}, "notes": ["The slab has no spin, so any moment that Co would take up at the face is left out.", "The surface stress is rough: in our test on one face of a metal, it went from 0.8 to 1.9 N/m with the mesh and the thickness.", "The cut breaks 11.1 Sr–Sn (3.46 to 3.94 Å), 9.5 Sn–Sn (3.09 to 3.29 Å) and 1.6 Co–Sn (2.53 Å) bonds per nm², for the two new faces together.", "The slab's two sides differ, so its energy and stress are their means, and any pair of numbers is in the order of the terminations.", "The slab is bare and stoichiometric. A learned potential (PET-OMat) chose its cut and starting positions, from which r²SCAN relaxed it, with its middle held. A reconstruction may have been missed, and no other thickness was tried.", "The values leave out spin–orbit coupling.", "The remaining notes are on the crystal's structure and ground state.", "r²SCAN puts the magnetic metals Cr, Fe and Co too low in energy beside many of their compounds, so one that has been made can seem unstable, most of all where that element is among its competing phases. r²SCAN puts grey tin, the reference for Sn, about 0.1 eV per atom too far below white tin, the metal (against the real difference in Mehl et al., arXiv:2010.07168). So a metal's formation energy can be about 0.1 eV too high for each Sn atom, as our fit to measured intermetallics also finds, with a wide scatter. That changes its energy above the hull only where elemental Sn is a competing phase."], "values": {"mean_surface_energy_J_per_m2": 0.53, "work_function_eV": [3.78, 4.19], "mean_tensile_surface_stress_averaged_over_directions_N_per_m": 1.0, "outer_atoms_move_out_from_slab_middle_A": [{"Sr": -0.26}, {"Sn": -0.02}]}, "structure": {"cell": {"a": 10.148, "b": 15.12, "c": 13.883}, "sites": [["Sr", "8l", 0.0514, 0.1639, 0], ["Co", "16m", 0.0768, 0.3549, 0.3293], ["Sn", "4a", 0, 0, 0.25], ["Sn", "4b", 0, 0.5, 0.25], ["Sn", "8h", 0, 0.208, 0.25], ["Sn", "8k", 0.25, 0.25, 0.3942], ["Sn", "8l", 0.0126, 0.5958, 0], ["Sn", "16m", 0.1893, 0.3495, 0.1617], ["Sn", "16m", 0.2302, 0.0429, 0.3874]], "relaxed_in": "r²SCAN", "starting_structure": "a calculated one from the Materials Cloud three-dimensional crystals database, as copied in the data set Massive Atomic Diversity", "slab": {"atoms": 88, "thickness_A": 16.9, "surface_cell": {"a": 9.11, "b": 13.88, "gamma": 90.0}}}, "ground_state": {"method": "r²SCAN", "program": "dft", "energy_above_hull_meV_per_atom": 51, "magnetic_order": "none"}, "notes_on_the_results": {"notes": ["Another cut of this face gives 0.51 J/m²."]}, "run_times": {"this_property": ["The learned potential PET-OMat, first guess at the structure, which DFT may not use (44 atoms): 10 s on 4 vCPUs (AMD EPYC).", "The learned potential PET-OMat, screening and relaxations of candidate slabs, 4 runs: from 2.4 min (at most 112 atoms, 1 face) to 7.0 min (at most 141 atoms, 6 faces) on 16 vCPUs (AMD EPYC), summing to 19 min.", "r²SCAN relaxation in a fixed cell, 7 runs (cell with vacuum): from 2.1 min (44 atoms, 16 k-points, 6 steps) to 9.3 min (88 atoms, 12 k-points, 6 steps) on 16 vCPUs (Intel Xeon), summing to 36 min.", "r²SCAN single point, 10 runs: from 83 s (44 atoms, 180 k-points) to 11 min (88 atoms, 24 k-points, cell with vacuum) on 16 vCPUs (Intel Xeon), summing to 48 min.", "Together these used 27 vCPU-hours.", "These runs were for 7 cuts of its faces together."]}}